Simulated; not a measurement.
{"formula": "CaAg2PdF6", "space_group": "C2/m", "property": "Seebeck coefficient against doping and temperature", "of": {"carriers": "holes"}, "method": {"name": "Boltzmann equation at a constant relaxation time, on r²SCAN's bands with spin–orbit coupling", "program": "The DFT code and BoltzTraP2 26.3.1", "known_error": "In our only tests with gaps over 1 eV in r²SCAN, on three oxides and TiCoSb, whose gaps reach 2.2 eV, it fell short of all 14 measured coefficients, typically by a third."}, "notes": ["BoltzTraP2 interpolated the bands from 150 k-points that symmetry leaves distinct, and misses further points near the edges by about 1 meV.", "Each mass is that of one parabolic band with as many holes and the same conductivity or Seebeck coefficient. Those are of the holes alone, and count the undoped crystal's own among them.", "While one sign of carrier conducts, the coefficient depends on how the relaxation time changes with energy, and not on its length. The second set of values has scattering in proportion to the density of states, which in doped crystals missed measurements by more, nearly always falling short, and sometimes had the wrong sign.", "Doping only moves the Fermi level in the static crystal's bands, which is crude at 10²¹ per cm³. Phonon drag and polarons are left out, and whether the crystal can be so doped or so heated isn't calculated.", "The remaining notes are on the crystal's structure and ground state.", "r²SCAN puts Cu's and Ag's filled d levels too high, so such a compound's gap is typically 1 to 2 eV too narrow, and can close."], "caution": "Some of these results are doubtful; see the notes after them.", "values": {"net_doping_per_cm3": [1e+18, 1e+19, 1e+20, 1e+21], "seebeck_coefficient_microvolt_per_K": {"300 K": [780, 582, 383, 182], "600 K": [817, 619, 420, 219], "900 K": [818, 633, 435, 233]}, "seebeck_coefficient_with_scattering_by_density_of_states_microvolt_per_K": {"300 K": [800, 602, 404, 208], "600 K": [839, 641, 442, 240], "900 K": [842, 651, 452, 250]}, "seebeck_coefficient_by_axis_microvolt_per_K": {"best conducting": {"300 K": [784, 586, 387, 184], "600 K": [812, 613, 414, 211], "900 K": [818, 624, 425, 222]}, "second": {"300 K": [752, 554, 356, 164], "600 K": [846, 647, 449, 257], "900 K": [863, 674, 475, 276]}, "third": {"300 K": [779, 581, 384, 200], "600 K": [890, 692, 494, 299], "900 K": [607, 708, 513, 312]}}, "conductivity_over_relaxation_time_1e18_per_ohm_m_s": {"300 K": [0.0036, 0.036, 0.36, 3.4], "600 K": [0.0031, 0.031, 0.31, 3.0], "900 K": [0.0028, 0.028, 0.28, 2.7]}, "conductivity_over_relaxation_time_by_axis_1e18_per_ohm_m_s": {"best conducting": {"300 K": [0.0093, 0.093, 0.93, 9.1], "600 K": [0.0081, 0.081, 0.8, 7.8], "900 K": [0.007, 0.069, 0.69, 6.6]}, "second": {"300 K": [0.0013, 0.013, 0.13, 1.1], "600 K": [0.0011, 0.011, 0.11, 1.1], "900 K": [0.0012, 0.012, 0.12, 1.2]}, "third": {"300 K": [0.00016, 0.0016, 0.015, 0.14], "600 K": [0.00019, 0.0019, 0.019, 0.2], "900 K": [0.00028, 0.0024, 0.024, 0.25]}}, "undoped_seebeck_coefficient_microvolt_per_K": {"900 K": 441}, "undoped_seebeck_coefficient_with_scattering_by_density_of_states_microvolt_per_K": {"900 K": 694}, "undoped_seebeck_coefficient_by_axis_microvolt_per_K": {"best conducting": {"900 K": 841}, "second": {"900 K": -814}, "third": {"900 K": 677}}, "undoped_conductivity_over_relaxation_time_1e18_per_ohm_m_s": {"900 K": 0.00051}, "undoped_conductivity_over_relaxation_time_by_axis_1e18_per_ohm_m_s": {"best conducting": {"900 K": 0.00098}, "second": {"900 K": 0.00035}, "third": {"900 K": 0.00019}}, "undoped_carriers_of_each_sign_per_cm3": {"900 K": 1.3e+17}, "fermi_level_below_the_valence_band_top_eV": {"300 K": [-0.19, -0.13, -0.07, 0.0], "600 K": [-0.41, -0.29, -0.17, -0.04], "900 K": [-0.63, -0.46, -0.28, -0.09]}, "conductivity_mass_in_electron_masses": {"300 K": [7.8, 7.8, 7.9, 8.2], "600 K": [9.0, 9.0, 9.0, 9.3], "900 K": [10, 10, 10, 11]}, "seebeck_mass_in_electron_masses": {"300 K": [9.2, 9.2, 9.1, 8.2], "600 K": [6.1, 6.1, 6.1, 5.6], "900 K": [4.6, 4.6, 4.6, 4.2]}, "highest_power_factor_over_relaxation_time_1e10_W_per_m_K2_s": {"300 K": 11, "600 K": 15, "900 K": 15}, "doping_at_that_power_factor_per_cm3": {"300 K": 1e+21, "600 K": 1e+21, "900 K": 1e+21}, "seebeck_coefficient_at_that_power_factor_microvolt_per_K": {"300 K": 186, "600 K": 219, "900 K": 233}, "gap_of_these_bands_eV": 1.62}, "structure": {"cell": {"a": 11.314, "b": 6.111, "c": 4.307, "beta": 101.25}, "sites": [["Ag", "4i", 0.2783, 0, 0.7938], ["Ca", "2a", 0, 0, 0], ["Pd", "2d", 0, 0.5, 0.5], ["F", "4i", 0.1857, 0, 0.2806], ["F", "8j", 0.088, 0.2749, 0.7771]], "relaxed_in": "r²SCAN", "starting_structure": "a calculated one from the Alexandria database"}, "ground_state": {"method": "r²SCAN", "program": "dft", "energy_above_hull_meV_per_atom": 72, "magnetic_order": "none"}, "notes_on_the_results": {"notes": ["The undoped crystal's own electrons and holes change the coefficient by 10 μV/K or more up to 10¹⁸ per cm³ at 900 K, and the second set's often at heavier doping and lower temperature too. Those values hang on the gap, and on giving electrons and holes the same relaxation time. r²SCAN usually makes a gap too narrow. HSE06 gives these bands a gap of 3.35 eV.", "The holes are so heavy that they may hop rather than move in bands, which the calculation assumes.", "The bands have a gap of 1.62 eV, against a gap of 1.66 eV without spin–orbit coupling.", "Within 0.3 eV of their top, the valence bands have maxima at the zone-boundary point k = (0.5, 0.5, 0) (one valley). Here k is in the reciprocal axes of the conventional cell. Valleys with a barrier of under 15 meV between them count as one.", "The undoped values hang on the gap, and the coefficient above all on the assumption that electrons and holes have the same relaxation time. At 900 K the coefficient can be tens of μV/K off, since the sums count no state over 18 kT from the Fermi level. At 300 and 600 K the gap is too wide for the sums to give them.", "The values without an axis are for grains of all orientations side by side. In so low a symmetry the axes are the conductivity's principal ones, which are found anew at each doping and temperature. It can conduct under 5% as well along the third as it does at best, so the coefficient there is of little use.", "The highest power factor is sought among the dopings of 10¹⁷ to 10²¹ per cm³ that give the coefficient the carriers' own sign, and leave the Fermi level within 0.5 eV of the gap. At 600 and 900 K it is still rising at one of those limits."]}, "run_times": {"this_property": ["r²SCAN+SOC single point with band energies, 2 runs (10 atoms, 60 k-points): 28 s (bands at 102 k-points) and 57 s (bands at 80 k-points) on 16 vCPUs (Intel Xeon).", "BoltzTraP2, band interpolation and Boltzmann transport (10 atoms, 10 bands, 150 irreducible k-points): 8 s on 4 vCPUs (Intel Xeon).", "BoltzTraP2, band interpolation and search for valleys (10 atoms, 10 bands, 150 irreducible k-points): 2 s on 4 vCPUs (Intel Xeon).", "Together these used 23 vCPU-minutes."]}}